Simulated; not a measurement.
{"formula": "K2LiGaF6", "space_group": "Fm-3m", "property": "point defect", "of": {"defect": "F vacancy"}, "method": {"name": "DD-RSH-CAM supercell at one k-point, with the atoms held where r²SCAN left them after a search in PBEsol, and corrected for its size", "program": "VASP 6.6.1, with our DFT code for the band gap and the permittivities, and pydefect 0.10.1 for the correction", "known_error": "Seven anion vacancies' levels were 0.2 eV from measured ones on average."}, "notes": ["Charges from +1 to −1 were calculated, in a supercell of 60 atoms whose images lie 9.7 Å apart. There, at one mean-value k-point, away from Γ, VASP relaxed seven defect structures with PBEsol, and then, with r²SCAN, the best at each charge that the defect held. A relaxation stops, often at its first step in the second functional, once it is predicted to gain under 4 meV more in the first or 8 meV in the second, and that gain is counted. One that runs out of steps may have up to 50 meV left. The size correction (after Kumagai and Oba) uses a static permittivity of 7.3.", "In our tests on seven alkali halides, DD-RSH-CAM's gap was within 0.45 eV of the measured one in five, and 0.8 and 1.3 eV too wide in the two fluorides. So this gap may be too wide, and levels may lie nearer one edge or both than is given.", "The remaining notes are on the crystal's structure and ground state.", "The gap of a halide in r²SCAN is typically 25 to 35% too narrow, by our tests."], "caution": "Some of these results are doubtful; see the notes after them.", "values": {"host_band_gap_eV": 13.44, "stable_charges": [1, 0, -1], "transition_levels": [{"charges": "+1/0", "above_valence_band_eV": 9.56, "below_conduction_band_eV": 3.88}, {"charges": "0/-1", "above_valence_band_eV": 9.96, "below_conduction_band_eV": 3.49}]}, "structure": {"cell": {"a": 7.926}, "sites": [["K", "8c", 0.25, 0.25, 0.25], ["Li", "4a", 0, 0, 0], ["Ga", "4b", 0.5, 0.5, 0.5], ["F", "24e", 0.2604, 0, 0]], "relaxed_in": "r²SCAN", "starting_structure": "a calculated one from the Materials Project"}, "ground_state": {"method": "r²SCAN", "program": "our DFT code", "energy_above_hull_meV_per_atom": 0, "magnetic_order": "none"}, "notes_on_the_results": {"notes": ["VASP then ran DD-RSH-CAM on three of the defect's structures and on the perfect cell, with the atoms held. Those are the states that were stable in r²SCAN or might become so, and the hybrid hasn't tested any other charge. The valence-band top is the perfect cell's highest level, moved by r²SCAN's step from its k-point to the true top, and the gap of 13.4 eV is DD-RSH-CAM's by our DFT code. DD-RSH-CAM's share of exact exchange falls from 100% at short range to 48% at long range, which is the inverse of the crystal's electronic permittivity, and is half way between at 0.3 Å.", "As the Fermi level rises through the gap, the defect's charge goes from +1 to 0, then −1. (+1/0) lies 9.56 eV above the valence-band top and 3.88 eV below the conduction-band bottom. (0/−1) lies 9.96 eV above the valence-band top and 3.49 eV below the conduction-band bottom.", "Counting from the valence-band top, the study from r²SCAN's energies, in HSE06's gap of 9.0 eV, has (+1/0) at 6.19 eV; (0/−1) at 6.63 eV. That puts (+1/0) 2.84 eV and (0/−1) 2.39 eV below HSE06's conduction-band bottom.", "At a charge of +1, its nearest Ga (at first 1.90 Å away) moves about 0.2 Å outwards, and its nearest Li (at first 2.06 Å away) moves about 0.25 Å outwards. At a charge of 0, with one unpaired electron and 57% of the atoms' spin on one Ga, its nearest Ga (at first 1.90 Å away) moves about 0.1 Å inwards, and its nearest Li (at first 2.06 Å away) moves about 0.2 Å outwards. At a charge of −1, its nearest Ga (at first 1.90 Å away) moves about 0.45 Å inwards, and its nearest Li (at first 2.06 Å away) moves about 0.15 Å outwards.", "At a charge of −1, DD-RSH-CAM leaves a force of 0.8 eV/Å, net of any in the perfect cell, on an atom, so that state might gain up to some tenths of an eV by relaxing."]}, "run_times": {"this_property": ["Our DFT code, r²SCAN DFPT permittivity and Born charges with their ground state (10 atoms, 4×4×4 k-mesh, further k-points of its own for the field's response): 14 s on 4 vCPUs (Intel Xeon).", "Our DFT code, RPA@r²SCAN dielectric matrix at one q-point with its ground state (10 atoms, 4 k-points, 1,117 empty bands, 150 eV screening cutoff): 13 s on 16 vCPUs (Intel Xeon).", "Our DFT code, DD-RSH-CAM single point (10 atoms, 4×4×4 k-mesh): 14 s on 16 vCPUs (Intel Xeon).", "Our DFT code, r²SCAN single point (10 atoms, 4×4×4 k-mesh): 4 s on 4 vCPUs (Intel Xeon 6975P-C).", "Our DFT code, HSE06 single point (10 atoms, 4×4×4 k-mesh): 14 s on 16 vCPUs (Intel Xeon).", "Our DFT code, r²SCAN single point with band energies (10 atoms, 5×5×5 k-mesh, bands at 4 k-points): 8 s on 4 vCPUs (Intel Xeon).", "Our DFT code, r²SCAN DFPT Γ-point phonons, permittivity and Born charges with their ground state (10 atoms, 4×4×4 k-mesh, further k-points of its own for the field's response): 56 s on 4 vCPUs (Intel Xeon).", "pydefect, finite-size charge corrections, 8 runs: 2 to 4 s each on 4 vCPUs, summing to 21 s.", "Its runs, timed or not, include those on the perfect crystal, and the semilocal search for the defect's structures."]}}